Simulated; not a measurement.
{"material": "amorphous Zr₆₅Ti₂₂Bi₁₃ oxide", "nominal_atomic_percent": {"Bi": 4.43, "O": 65.93, "Ti": 7.5, "Zr": 22.15}, "how_its_cells_were_made": "The learned potential PET-MAD-S 1.6 cooled 6 melts of about 99 atoms (starting temperature 3500 to 4100 K) at 78 to 240 K/ps, with its pressure corrected to DFT's, to 45% of their starting temperature, and then to 300 K in a few ps. VASP, in r²SCAN+rVV10 without spin, then relaxed each glass's atoms and volume at 0 K. Springs kept the hot anions from pairing. So fast a quench leaves more disorder than a real glass has, and the composition may really crystallise or unmix.", "cells": 6, "density": {"method": "The volume that VASP's r²SCAN+rVV10 gave after the learned potential's quench.", "known_error": "It was 4% from the measured density (root mean square) in 45 oxide glasses and dense films.", "g_per_cm3": 5.7}, "thermal_conductivity": {"method": "Calculated by the harmonic theory of Allen and Feldman, in r²SCAN+rVV10 without spin, by our plane-wave PAW DFT code. That relaxed each cell's atoms again at its volume, to 0.003 eV/Å, and found its force constants by perturbation theory, at 500 eV and Γ. They were interpolated to 4×4×4 wavevectors, with the long-ranged forces of the Born charges. A mode's diffusivity sums its couplings to the others by the heat flux, and we gave that sum's delta function a Gaussian's standard deviation of 1.1 to 1.2 meV, which is four spacings of the lower half of the modes. The modes have Bose–Einstein statistics, and the structure is frozen at every temperature. Anharmonicity, the long free paths of sound waves, any electrons' heat and a film's interfaces are left out.", "known_error": "It usually reads low, and it failed its check on films. For about 55 bulk oxide glasses at room temperature, it gave a median 0.8 of the measured value, and 0.65 to 1.1 for eight in ten. About a quarter of those were measured as diffusivities, which we multiplied by our own heat capacities. For 19 oxide and nitride films the median was 0.8 too, but that range was 0.5 to 1.6, and it predicted the changes between one laboratory's films no better than assuming none. In–Zn and In–Ga–Zn oxides read 0.45 to 0.75, and no oxide of Hf or Zr could be checked. Other temperatures are nearly unchecked, and the cold values can be much lower still, as Si₃N₄'s was at 100 K.", "numerical_tests": "In tests on three to fourteen oxide cells each, other k-points, a higher cutoff or HSE06 moved the value at 300 K by under 2%. Twice the atoms moved Al₂O₃'s by 2%, and SiO₂'s by −1 ± 8%. VASP's force constants, with our own sum, agreed within 3% in two cells.", "cautions": ["Some of these results are doubtful; see the notes after them."], "at_300_k_w_per_m_k": 0.961, "its_standard_error_over_the_cells": 0.02, "by_cell_at_300_k_w_per_m_k": {"1": 1.02, "2": 0.902, "3": 0.944, "4": 0.919, "5": 0.945, "6": 1.04}, "thermal_diffusivity_at_300_k_mm2_per_s": 0.385, "by_temperature_w_per_m_k": {"100 K": 0.44, "150 K": 0.641, "200 K": 0.787, "250 K": 0.889, "300 K": 0.961, "400 K": 1.05, "500 K": 1.1, "600 K": 1.13}, "notes_on_the_results": {"cautions": ["In cells 2 and 3, the Bragg reflections are near or over our limit for a glass, so there may be some crystalline order.", "In cell 6, some interpolated modes away from Γ are imaginary, and are left out."]}}, "minimum_thermal_conductivity": {"method": "Cahill and Pohl's formula, for comparison, with the speeds of sound from Voigt's averages of VASP's r²SCAN+rVV10 elastic constants. For those a learned potential proposed how the ions follow a strain.", "known_error": "For about 75 oxides and nitrides, the value at 300 K was a median 1.0 times the measured one, and 0.7 to 1.6 for eight in ten. Such cells' Young's moduli average about a fifth under the measured ones, so the speeds are probably a tenth low.", "longitudinal_and_transverse_speeds_km_per_s": [5.53, 2.82], "at_300_k_w_per_m_k": 1.0, "at_high_temperature_w_per_m_k": 1.1}, "thermodynamics": {"method": "Our harmonic sums over the same r²SCAN+rVV10 modes of our DFT code, at constant volume.", "known_error": "They weren't checked against measurements. They leave out anharmonicity, expansion, the glass transition and the configurational entropy.", "heat_capacity_j_per_g_k": {"100 K": 0.173, "150 K": 0.269, "200 K": 0.344, "250 K": 0.398, "300 K": 0.437, "400 K": 0.487, "500 K": 0.514, "600 K": 0.531}, "vibrational_entropy_at_300_k_j_per_k_and_mole_of_atoms": 19.5, "zero_point_energy_mev_per_atom": 67.3}, "vibrations": {"method": "Our sums over the same harmonic r²SCAN+rVV10 modes and Allen–Feldman diffusivities of our DFT code, with the cells pooled. A participation ratio is 1 where all atoms share a mode's energy equally.", "known_error": "They weren't checked against measurements. In four cells of various glasses, VASP's wavenumbers agreed within about 5 cm⁻¹ (root mean square). So small a cell describes the lowest band poorly, and overstates a localised mode's participation ratio.", "columns": ["per cent of the modes", "their mean diffusivity in mm²/s", "per cent of the conductivity at 300 K", "their mean participation ratio at Γ", "per cent of the infrared intensity at Γ, by the Born charges of every cell"], "by_wavenumber_per_cm": {"0 to 50": [1.6, 0.854, 4.5, 0.11, 0.2], "50 to 100": [6.4, 0.456, 9.9, 0.17, 1.2], "100 to 150": [8.1, 0.471, 12.6, 0.32, 1.9], "150 to 200": [9.0, 0.443, 12.8, 0.38, 3.6], "200 to 250": [9.2, 0.411, 11.7, 0.43, 7.1], "250 to 300": [9.1, 0.381, 10.2, 0.45, 11.0], "300 to 350": [8.4, 0.336, 7.9, 0.44, 12.6], "350 to 400": [8.0, 0.333, 7.0, 0.42, 14.5], "400 to 450": [7.6, 0.331, 6.2, 0.4, 12.7], "450 to 500": [7.3, 0.316, 5.2, 0.36, 10.3], "500 to 550": [6.4, 0.29, 3.8, 0.33, 7.2], "550 to 600": [4.9, 0.301, 2.8, 0.32, 5.4], "600 to 650": [3.5, 0.298, 1.8, 0.3, 4.2], "650 to 700": [3.0, 0.308, 1.4, 0.3, 2.6], "700 to 750": [3.1, 0.293, 1.2, 0.25, 2.1], "750 to 800": [2.5, 0.253, 0.8, 0.19, 1.8], "800 to 850": [1.3, 0.149, 0.2, 0.09, 1.0], "850 to 900": [0.3, 0.081, 0.0, 0.04, 0.4], "900 to 950": [0.1, 0.076, 0.0, 0.02, 0.2]}}, "dielectric_response": {"method": "Perturbation theory in r²SCAN+rVV10 by our DFT code, on a shifted 2×2×2 mesh, with the ions' part from the harmonic modes at Γ. One soft mode can dominate that part in a cell, so these are medians over every cell.", "known_error": "These weren't themselves checked against measurements. In 356 oxide cells both constants were a median 2% above those of a method in VASP, whose static constant erred by about 25% against measured oxides. That one was 1.6 to 1.8 times too high for five of nine films with much La or Zr, and only 0.4 to 0.6 of the four highest measured constants, those of Nb₂O₅, SrTa₂O₆, LaLuO₃ and a bismuth borate.", "electronic_dielectric_constant": 5.02, "static_dielectric_constant": 27.6, "mean_born_charges_e": {"Bi": 4.5, "O": -2.64, "Ti": 4.8, "Zr": 5.32}}, "notes_on_the_results": {"remarks": ["1 of the 6 melts showed Bragg peaks at first, and ended amorphous only when cooled again, faster."]}, "run_times": ["r²SCAN+rVV10 relaxation, perturbation theory with a field and Allen–Feldman sums in our DFT code, 6 runs (97 to 102 atoms): 514 to 653 s each on 16 vCPUs (AMD EPYC)."]}